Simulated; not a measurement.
{"formula": "Gd5Si3", "space_group": "P6_3/mcm", "property": "relaxed structure and ground state", "method": {"name": "PBE+D3", "program": "dft", "in_general": "The crystal is relaxed with density functional theory in a plane-wave PAW code, using PBE+D3, with spin. That is PBE, a GGA functional, with the D3(BJ) correction for dispersion forces. DFT starts from a learned potential's guess (PET-MAD or PET-OMat) where that lies near the starting structure, and from the starting structure too where the guess goes far. A few collinear magnetic orders are tried wherever a moment survives, and the relaxation keeps the starting symmetry unless such an order lowers it. All this is at 0 K, for perfectly ordered crystals, without zero-point energy, spin–orbit coupling or a Hubbard U."}, "values": {"volume_Å3_per_atom": 24.4, "density_g_per_cm3": 7.4, "formation_energy_eV_per_atom": -0.712, "band_gap_eV": 0.0, "magnetic_order": "ferromagnetic", "net_spin_moment_μB_per_formula_unit": 37.48, "largest_atomic_spin_moment_μB": 7.16}, "structure": {"cell": {"a": 8.49, "c": 6.255}, "sites": [["Gd", "4d", "1/3", "2/3", 0], ["Gd", "6g", 0.2558, 0, 0.25], ["Si", "6g", 0.6119, 0, 0.25]], "relaxed_in": "PBE+D3", "starting_structure": "a measured one from the Crystallography Open Database", "before_relaxation": {"space_group": "P6_3/mcm", "cell": {"a": 8.513, "c": 6.421}, "sites": [["Gd", "4d", "1/3", "2/3", 0], ["Gd", "6g", 0.2424, 0, 0.25], ["Si", "6g", 0.6044, 0, 0.25]]}}, "measured": ["Measured at an unlisted temperature: a = 8.513 Å and c = 6.421 Å (Journal of Solid State Chemistry 177, 415, 2004; COD 1533596). The relaxed volume is 3.1% smaller. In the measured cell, the relaxed fractional coordinates put every atom within 0.12 Å of its measured place."], "notes_on_the_results": {"notes": ["Relaxed Gd₅Si₃: space group P6_3/mcm, 16 atoms in the primitive cell, 24.40 Å³ per atom, 7.40 g/cm³", "Neighbours: Gd1 has 6 Si at 3.06 Å and 8 Gd (2 at 3.13 and 6 at 3.57 Å). Gd2 has 5 Si (2 at 2.90, 1 at 3.02 and 2 at 3.32 Å) and 10 Gd (4 at 3.57, 2 at 3.76 and 4 at 3.81 Å). Si has 9 Gd at 2.90 to 3.32 Å. The shortest Si–Si distance is 3.66 Å.", "Formation energy: −0.712 eV per atom, from hcp Gd (space group P6_3/mmc, antiferromagnetic in PBE+D3, unlike the real metal) and Si (space group Fd-3m).", "Magnetism: ferromagnetic, with a net moment of 37.48 μB per formula unit (μ₀M = 2.237 T). The moments within atomic spheres, whose radii are about 0.4 of each atom's shortest bond and so grow with it, are Gd1 7.16, Gd2 7.12, Si −0.08 μB.", "This is the lowest state found from 11 collinear starts. On the structure relaxed from parallel spins, rougher runs with fewer k-points give the states these energies in meV per Gd, by the share of pairs that are opposed: parallel, 0; half of Gd1–Gd1 at 3.13 Å, 1/4 of Gd1–Gd2 at 3.57 Å and 2/3 of Gd2–Gd2 at 3.76 Å, +34; all of Gd1–Gd1 at 3.13 Å, half of Gd1–Gd2 at 3.57 Å and none of Gd2–Gd2 at 3.76 Å, +37. With each relaxed and with the full k-points, the best other state lies 10.3 meV per Gd higher. The list leaves out further states, from +39 up.", "Band gap (PBE+D3): none, so it is a metal. The density of states at the Fermi level, averaged over about 0.1 eV, is 0.63 per eV per atom. Its spin polarisation is 21%, in favour of the majority spin."]}, "run_times": {"this_calculation": ["PBE+D3 single point, 7 runs (16 atoms, spin-polarised): from 17 s (36 k-points) to 45 s (150 k-points, light settings) on 4 vCPUs (AMD EPYC), summing to 3.3 min.", "PBE+D3 single point, 8 runs (spin-polarised): from 25 s (16 atoms, 288 k-points) to 80 s (32 atoms, 108 k-points, light settings) on 16 vCPUs, summing to 5.7 min.", "PBE+D3 relaxation, 2 runs (spin-polarised): 20 s (16 atoms, 150 k-points, 5 steps) and 6.1 min (32 atoms, 72 k-points, 10 steps) on 16 vCPUs.", "PBE+D3 single point with band energies (16 atoms, 288 k-points, bands at 78 k-points, spin-polarised): 47 s on 16 vCPUs (AMD EPYC).", "s-dftd3, D3 dispersion energies at several volumes (16 atoms): 1 s on 4 vCPUs (AMD EPYC).", "Together these used 3.7 vCPU-hours."]}}